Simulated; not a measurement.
{"series": "a molecule that passivates one dangling bond and frees an H atom (at H148, a dangling bond on Si, backed by two N and one O) in a stack of Si₄O₅N₂ on Si(001), by the molecule", "what_changes": "the molecule", "about": "These values are gathered from the members' own records, and the series may have further members that aren't given here. A pair of members is compared in the methods that have both. The methods disagree on it if two put it in opposite orders, each by more than any stated margin, and it's otherwise too close to tell if one is within that margin. Signs are counted likewise. A percentage is null where the mean size is within the margin. Agreement between methods doesn't show that they're right.", "quantities": [{"quantity": "the barrier from the start, in eV", "methods_and_checks": ["Plane-wave PAW DFT, with waves that fade out about a cutoff of 510 eV and end at 561, the one k-point (¼, ¼, ¼) and 0.01 eV of Gaussian smearing. A learned potential proposed each route, and r²SCAN and HSE06 each relaxed its ends and its elastic band, unless a member's note says otherwise. The other hybrids are single points on HSE06's path, and the other functionals on r²SCAN's. Each member has its own lowest route, so the partner atoms can differ, as well as what the series changes. A route has a start and an end. Each is this route's own local minimum, with the reactants or the products side by side, and their lowest form can lie well under it. A site alone was relaxed once from the clean stack's structure, with no search for lower forms. Against 10 measured activation energies of H₂'s reaction with dangling bonds and of the H's loss, with zero-point terms, HSE06 was 0.35 eV off on average (16% of their size). That missed our marks, but beat predicting no change between like cases. The others' mean misses were: HISS 0.36 eV (17%), r²SCAN 0.39 eV (18%). At the Si and Ge of a channel, its barriers counted from H₂ in the gas were on average 0.33 eV too low (21%), and its energies to free an H atom 0.48 eV too high (18%). Some of the measured barriers count from H₂ dissolved in the oxide, which could move that first error by 0.1 eV (6%) either way. Those are all in Si, SiGe, SiC or SiO₂, and no other material's, passivant's or step's energy was checked."], "members": [{"member": "HCl", "note": "In HSE06 and r²SCAN the H that is given off ends bonded to Si147, and not as a free atom. In r²SCAN the program warned that the band's barrier is doubtful. In r²SCAN no point of the path is higher than its start, which stands for the top.", "HSE06": 0.04, "HISS": 0.09, "LC-ωPBE": 0.15, "r²SCAN": 0.0, "r²SCAN+rVV10": 0.0, "RPBE": 0.0}, {"member": "HF", "HSE06": 2.1, "HISS": 2.21, "LC-ωPBE": 2.05, "r²SCAN": 2.05, "r²SCAN+rVV10": 2.05, "RPBE": 2.14}, {"member": "H₂", "note": "In r²SCAN another route's start, with the reactants placed otherwise, lies 0.92 eV under this one's, so the barrier from there is that much higher.", "HSE06": 0.76, "HISS": 0.77, "LC-ωPBE": 0.78, "r²SCAN": 0.75, "r²SCAN+rVV10": 0.75, "RPBE": 0.86}, {"member": "H₂O", "note": "In HSE06 and r²SCAN the program warned that an end may lie above its minimum, which would make the barrier from it too low. In HSE06 the path passes a well of at least 0.67 eV, so it is more than one step, and only one of its tops was climbed. In HSE06 the path dips at least 0.47 eV under its end on that side of the top, so the barrier from that dip is higher. In r²SCAN the path passes a well of at least 0.75 eV, so it is more than one step, and only one of its tops was climbed. In r²SCAN the path dips at least 0.66 eV under its end on that side of the top, so the barrier from that dip is higher.", "HSE06": 1.1, "HISS": 1.19, "LC-ωPBE": 1.07, "r²SCAN": 1.01, "r²SCAN+rVV10": 1.01, "RPBE": 1.01}, {"member": "H₂S", "note": "In HSE06 the program warned that an end may lie above its minimum, which would make the barrier from it too low. In HSE06 the end lies under 0.03 eV below the top, and so is hardly a minimum. In r²SCAN the end reacted as it relaxed, so it was relaxed again with S237–H239 held apart, at about a learned potential's distance. It is no minimum, and energies that count from it depend on that distance. In r²SCAN the program warned that the band's barrier is doubtful. In r²SCAN no point of the path is higher than its end, which stands for the top.", "HSE06": 1.81, "HISS": 1.89, "LC-ωPBE": 1.77, "r²SCAN": 1.89, "r²SCAN+rVV10": 1.88, "RPBE": 2.0}], "agreement": {"margin": 0.05, "all methods": {"on_each_member's_sign": {"agree": 4, "disagree": 0, "too_close_to_tell": 1}, "on_each_pair's_order": {"agree": 10, "disagree": 0}}, "HISS against HSE06": {"on_each_member's_sign": {"agree": 4, "disagree": 0, "too_close_to_tell": 1}, "on_each_pair's_order": {"agree": 10, "disagree": 0}, "mean_difference": 0.068, "mean_absolute_difference_as_percent_of_the_mean_size": 5.9, "mean_absolute_difference_in_changes_between_members_as_percent_of_their_mean_size": 4.6}, "LC-ωPBE against HSE06": {"on_each_member's_sign": {"agree": 4, "disagree": 0, "too_close_to_tell": 1}, "on_each_pair's_order": {"agree": 10, "disagree": 0}, "mean_difference": 0.002, "mean_absolute_difference_as_percent_of_the_mean_size": 4.3, "mean_absolute_difference_in_changes_between_members_as_percent_of_their_mean_size": 7.4}, "r²SCAN against HSE06": {"on_each_member's_sign": {"agree": 4, "disagree": 0, "too_close_to_tell": 1}, "on_each_pair's_order": {"agree": 10, "disagree": 0}, "mean_difference": -0.022, "mean_absolute_difference_as_percent_of_the_mean_size": 4.6, "mean_absolute_difference_in_changes_between_members_as_percent_of_their_mean_size": 7.4}, "r²SCAN+rVV10 against HSE06": {"on_each_member's_sign": {"agree": 4, "disagree": 0, "too_close_to_tell": 1}, "on_each_pair's_order": {"agree": 10, "disagree": 0}, "mean_difference": -0.024, "mean_absolute_difference_as_percent_of_the_mean_size": 4.5, "mean_absolute_difference_in_changes_between_members_as_percent_of_their_mean_size": 7.0}, "RPBE against HSE06": {"on_each_member's_sign": {"agree": 4, "disagree": 0, "too_close_to_tell": 1}, "on_each_pair's_order": {"agree": 10, "disagree": 0}, "mean_difference": 0.04, "mean_absolute_difference_as_percent_of_the_mean_size": 7.9, "mean_absolute_difference_in_changes_between_members_as_percent_of_their_mean_size": 13.5}}}, {"quantity": "the reverse barrier, in eV", "methods_and_checks": ["Plane-wave PAW DFT, with waves that fade out about a cutoff of 510 eV and end at 561, the one k-point (¼, ¼, ¼) and 0.01 eV of Gaussian smearing. A learned potential proposed each route, and r²SCAN and HSE06 each relaxed its ends and its elastic band, unless a member's note says otherwise. The other hybrids are single points on HSE06's path, and the other functionals on r²SCAN's. Each member has its own lowest route, so the partner atoms can differ, as well as what the series changes. A route has a start and an end. Each is this route's own local minimum, with the reactants or the products side by side, and their lowest form can lie well under it. A site alone was relaxed once from the clean stack's structure, with no search for lower forms. Against 10 measured activation energies of H₂'s reaction with dangling bonds and of the H's loss, with zero-point terms, HSE06 was 0.35 eV off on average (16% of their size). That missed our marks, but beat predicting no change between like cases. The others' mean misses were: HISS 0.36 eV (17%), r²SCAN 0.39 eV (18%). At the Si and Ge of a channel, its barriers counted from H₂ in the gas were on average 0.33 eV too low (21%), and its energies to free an H atom 0.48 eV too high (18%). Some of the measured barriers count from H₂ dissolved in the oxide, which could move that first error by 0.1 eV (6%) either way. Those are all in Si, SiGe, SiC or SiO₂, and no other material's, passivant's or step's energy was checked."], "members": [{"member": "HF", "HSE06": 1.57, "HISS": 1.81, "LC-ωPBE": 1.74, "r²SCAN": 1.56, "r²SCAN+rVV10": 1.56, "RPBE": 1.33}, {"member": "H₂", "note": "In r²SCAN another route's start, with the reactants placed otherwise, lies 0.92 eV under this one's, so the barrier from there is that much higher.", "HSE06": 0.2, "HISS": 0.29, "LC-ωPBE": 0.31, "r²SCAN": 0.16, "r²SCAN+rVV10": 0.17, "RPBE": 0.09}, {"member": "H₂O", "note": "In HSE06 and r²SCAN the program warned that an end may lie above its minimum, which would make the barrier from it too low. In HSE06 the path passes a well of at least 0.67 eV, so it is more than one step, and only one of its tops was climbed. In HSE06 the path dips at least 0.47 eV under its end on that side of the top, so the barrier from that dip is higher. In r²SCAN the path passes a well of at least 0.75 eV, so it is more than one step, and only one of its tops was climbed. In r²SCAN the path dips at least 0.66 eV under its end on that side of the top, so the barrier from that dip is higher.", "HSE06": 0.78, "HISS": 0.98, "LC-ωPBE": 0.91, "r²SCAN": 0.74, "r²SCAN+rVV10": 0.75, "RPBE": 0.49}, {"member": "H₂S", "note": "In HSE06 the program warned that an end may lie above its minimum, which would make the barrier from it too low. In HSE06 the end lies under 0.03 eV below the top, and so is hardly a minimum. In r²SCAN the end reacted as it relaxed, so it was relaxed again with S237–H239 held apart, at about a learned potential's distance. It is no minimum, and energies that count from it depend on that distance. In r²SCAN the program warned that the band's barrier is doubtful. In r²SCAN no point of the path is higher than its end, which stands for the top.", "HSE06": 0.01, "HISS": 0.05, "LC-ωPBE": 0.07, "r²SCAN": 0.0, "r²SCAN+rVV10": 0.0, "RPBE": 0.0}, {"member": "NH₃", "note": "In HSE06 and r²SCAN the step between the relaxed ends differs from its name, as Si147–N237 is bonded at both ends.", "HSE06": 0.18, "HISS": 0.29, "LC-ωPBE": 0.26, "r²SCAN": 0.14, "r²SCAN+rVV10": 0.15, "RPBE": 0.06}], "agreement": {"margin": 0.05, "all methods": {"on_each_member's_sign": {"agree": 4, "disagree": 0, "too_close_to_tell": 1}, "on_each_pair's_order": {"agree": 9, "disagree": 0, "too_close_to_tell": 1}}, "HISS against HSE06": {"on_each_member's_sign": {"agree": 4, "disagree": 0, "too_close_to_tell": 1}, "on_each_pair's_order": {"agree": 9, "disagree": 0, "too_close_to_tell": 1}, "mean_difference": 0.136, "mean_absolute_difference_as_percent_of_the_mean_size": 24.8, "mean_absolute_difference_in_changes_between_members_as_percent_of_their_mean_size": 13.7}, "LC-ωPBE against HSE06": {"on_each_member's_sign": {"agree": 4, "disagree": 0, "too_close_to_tell": 1}, "on_each_pair's_order": {"agree": 9, "disagree": 0, "too_close_to_tell": 1}, "mean_difference": 0.11, "mean_absolute_difference_as_percent_of_the_mean_size": 20.1, "mean_absolute_difference_in_changes_between_members_as_percent_of_their_mean_size": 7.3}, "r²SCAN against HSE06": {"on_each_member's_sign": {"agree": 4, "disagree": 0, "too_close_to_tell": 1}, "on_each_pair's_order": {"agree": 9, "disagree": 0, "too_close_to_tell": 1}, "mean_difference": -0.028, "mean_absolute_difference_as_percent_of_the_mean_size": 5.1, "mean_absolute_difference_in_changes_between_members_as_percent_of_their_mean_size": 2.4}, "r²SCAN+rVV10 against HSE06": {"on_each_member's_sign": {"agree": 4, "disagree": 0, "too_close_to_tell": 1}, "on_each_pair's_order": {"agree": 9, "disagree": 0, "too_close_to_tell": 1}, "mean_difference": -0.022, "mean_absolute_difference_as_percent_of_the_mean_size": 4.0, "mean_absolute_difference_in_changes_between_members_as_percent_of_their_mean_size": 1.6}, "RPBE against HSE06": {"on_each_member's_sign": {"agree": 4, "disagree": 0, "too_close_to_tell": 1}, "on_each_pair's_order": {"agree": 9, "disagree": 0, "too_close_to_tell": 1}, "mean_difference": -0.154, "mean_absolute_difference_as_percent_of_the_mean_size": 28.1, "mean_absolute_difference_in_changes_between_members_as_percent_of_their_mean_size": 18.5}}}, {"quantity": "the reaction energy, in eV", "methods_and_checks": ["Plane-wave PAW DFT, with waves that fade out about a cutoff of 510 eV and end at 561, the one k-point (¼, ¼, ¼) and 0.01 eV of Gaussian smearing. A learned potential proposed each route, and r²SCAN and HSE06 each relaxed its ends and its elastic band, unless a member's note says otherwise. The other hybrids are single points on HSE06's path, and the other functionals on r²SCAN's. Each member has its own lowest route, so the partner atoms can differ, as well as what the series changes. A route has a start and an end. Each is this route's own local minimum, with the reactants or the products side by side, and their lowest form can lie well under it. A site alone was relaxed once from the clean stack's structure, with no search for lower forms. Against 10 measured activation energies of H₂'s reaction with dangling bonds and of the H's loss, with zero-point terms, HSE06 was 0.35 eV off on average (16% of their size). That missed our marks, but beat predicting no change between like cases. The others' mean misses were: HISS 0.36 eV (17%), r²SCAN 0.39 eV (18%). At the Si and Ge of a channel, its barriers counted from H₂ in the gas were on average 0.33 eV too low (21%), and its energies to free an H atom 0.48 eV too high (18%). Some of the measured barriers count from H₂ dissolved in the oxide, which could move that first error by 0.1 eV (6%) either way. Those are all in Si, SiGe, SiC or SiO₂, and no other material's, passivant's or step's energy was checked."], "members": [{"member": "HF", "HSE06": 0.53, "HISS": 0.4, "LC-ωPBE": 0.31, "r²SCAN": 0.49, "r²SCAN+rVV10": 0.49, "RPBE": 0.82}, {"member": "H₂", "note": "In r²SCAN another route's start, with the reactants placed otherwise, lies 0.92 eV under this one's, so the barrier from there is that much higher.", "HSE06": 0.56, "HISS": 0.48, "LC-ωPBE": 0.47, "r²SCAN": 0.59, "r²SCAN+rVV10": 0.58, "RPBE": 0.77}, {"member": "H₂O", "note": "In HSE06 and r²SCAN the program warned that an end may lie above its minimum, which would make the barrier from it too low. In HSE06 the path passes a well of at least 0.67 eV, so it is more than one step, and only one of its tops was climbed. In HSE06 the path dips at least 0.47 eV under its end on that side of the top, so the barrier from that dip is higher. In r²SCAN the path passes a well of at least 0.75 eV, so it is more than one step, and only one of its tops was climbed. In r²SCAN the path dips at least 0.66 eV under its end on that side of the top, so the barrier from that dip is higher.", "HSE06": 0.32, "HISS": 0.21, "LC-ωPBE": 0.16, "r²SCAN": 0.27, "r²SCAN+rVV10": 0.26, "RPBE": 0.52}, {"member": "H₂S", "note": "In HSE06 the program warned that an end may lie above its minimum, which would make the barrier from it too low. In HSE06 the end lies under 0.03 eV below the top, and so is hardly a minimum. In r²SCAN the end reacted as it relaxed, so it was relaxed again with S237–H239 held apart, at about a learned potential's distance. It is no minimum, and energies that count from it depend on that distance. In r²SCAN the program warned that the band's barrier is doubtful. In r²SCAN no point of the path is higher than its end, which stands for the top.", "HSE06": 1.8, "HISS": 1.84, "LC-ωPBE": 1.71, "r²SCAN": 1.89, "r²SCAN+rVV10": 1.88, "RPBE": 2.0}], "agreement": {"margin": 0.05, "all methods": {"on_each_member's_sign": {"agree": 4, "disagree": 0}, "on_each_pair's_order": {"agree": 5, "disagree": 0, "too_close_to_tell": 1}}, "HISS against HSE06": {"on_each_member's_sign": {"agree": 4, "disagree": 0}, "on_each_pair's_order": {"agree": 5, "disagree": 0, "too_close_to_tell": 1}, "mean_difference": -0.07, "mean_absolute_difference_as_percent_of_the_mean_size": 11.2, "mean_absolute_difference_in_changes_between_members_as_percent_of_their_mean_size": 12.1}, "LC-ωPBE against HSE06": {"on_each_member's_sign": {"agree": 4, "disagree": 0}, "on_each_pair's_order": {"agree": 5, "disagree": 0, "too_close_to_tell": 1}, "mean_difference": -0.14, "mean_absolute_difference_as_percent_of_the_mean_size": 17.4, "mean_absolute_difference_in_changes_between_members_as_percent_of_their_mean_size": 10.3}, "r²SCAN against HSE06": {"on_each_member's_sign": {"agree": 4, "disagree": 0}, "on_each_pair's_order": {"agree": 5, "disagree": 0, "too_close_to_tell": 1}, "mean_difference": 0.0075, "mean_absolute_difference_as_percent_of_the_mean_size": 6.5, "mean_absolute_difference_in_changes_between_members_as_percent_of_their_mean_size": 11.0}, "r²SCAN+rVV10 against HSE06": {"on_each_member's_sign": {"agree": 4, "disagree": 0}, "on_each_pair's_order": {"agree": 5, "disagree": 0, "too_close_to_tell": 1}, "mean_difference": 0.0, "mean_absolute_difference_as_percent_of_the_mean_size": 6.2, "mean_absolute_difference_in_changes_between_members_as_percent_of_their_mean_size": 10.7}, "RPBE against HSE06": {"on_each_member's_sign": {"agree": 4, "disagree": 0}, "on_each_pair's_order": {"agree": 5, "disagree": 0, "too_close_to_tell": 1}, "mean_difference": 0.225, "mean_absolute_difference_as_percent_of_the_mean_size": 28.0, "mean_absolute_difference_in_changes_between_members_as_percent_of_their_mean_size": 6.3}}}]}